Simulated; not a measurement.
{"formula": "FrInBi2", "space_group": "C2/c", "property": "optical response and colour of a metal", "method": {"name": "r²SCAN+rVV10", "program": "dft", "known_error": "In our tests on 21 metals, its reflectance near 633 nm missed the measured one by 4 percentage points in the median, but by 19 to 28 in copper, TiN and AuAl₂, and in an earlier test by 38 in VN."}, "notes": ["The spectrum is that of independent particles, without local fields or spin–orbit coupling. The free electrons' damping isn't calculated, but taken as 0.1 eV. The transitions between bands are smeared by 0.1 eV, and their lifetimes, which would smooth peaks and dips, are left out.", "A reflectance is a flat surface's at normal incidence, and the colour is that of its mirror reflection in daylight. They and ε are means over polarisations. The film is free-standing and has that mean ε, and the sunlight is AM1.5G. The sphere is far smaller than the wavelength, and a value for a range is a mean over photon energy.", "The remaining notes are on the crystal's structure and ground state.", "Nearly all the compounds of Fr from which the hull is built are copies of like elements' compounds, so a missing competing phase is likelier than usual."], "caution": "Some of these results are doubtful; see the notes after them.", "structure": {"cell": {"a": 6.812, "b": 14.939, "c": 6.802, "beta": 111.43}, "sites": [["Fr", "4e", 0, 0.1057, 0.25], ["In", "4e", 0, 0.7457, 0.25], ["Bi", "8f", 0.1427, 0.3763, 0.1232]], "relaxed_in": "r²SCAN+rVV10", "starting_structure": "a guess, made by putting other elements into another crystal's structure, with its cell estimated from like compounds, by learned potentials and a fit to DFT's volumes"}, "values": {"unscreened_plasma_energy_of_free_electrons_eV": null, "polarisation_of_plasmon_and_onset": "none, as they are those of the mean ε", "lowest_plasmon_eV": null, "interband_onset_eV": null, "reflectance_percent": {"450 nm": 45, "550 nm": 44, "633 nm": 41, "650 nm": 40}, "permittivity_at_633_nm": {"ε1": 14, "ε2": 12}, "interband_ε2": {"0.5 eV": 4.0, "0.75 eV": 7.4, "1 eV": 7.8, "1.25 eV": 7.2, "1.5 eV": 8.6, "2 eV": 12, "3 eV": 14, "5 eV": 6.5}, "colour_CIELAB": {"L*": 72, "a*": -3, "b*": -3, "C*": 4}, "sunlight_absorbed_by_an_opaque_piece_percent": 59, "daylight_through_a_10_nm_film_percent": 27, "width_of_hyperbolic_range_eV": 0.0, "absorption_of_a_small_sphere_in_water_um2_per_um3": {"400 to 700 nm": 11, "700 to 1350 nm": 3.1}, "mean_interband_ε2_from_800_to_2500_nm": 7.2}, "ground_state": {"method": "r²SCAN+rVV10", "program": "dft", "energy_above_hull_meV_per_atom": 3, "magnetic_order": "none"}, "notes_on_the_results": {"notes": ["In this method it is a semimetal, whose few free carriers depend on how the Fermi level is smeared. Their plasma energy comes out about 0.7 eV (0.8 at 34° from a, 0.7 at 13° from c and 0.4 along b), which is too rough to count as a value, and the plasmon gets none either.", "Up to 8 eV, the mean ε₂ of the transitions between bands has a local peak of 17 at 2.4 eV. It is already over 1 at 0.3 eV, the lowest energy that is looked at, so no onset is given.", "At 633 nm, depending on the polarisation, the reflectance runs from 38 to 45%, a contrast of 7 points.", "The absorption of a small sphere of it in water has no strong, clear peak between 0.5 and 5 eV, but rises to 78 μm² per μm³ by 5 eV. The sphere's plasmon needs ε₁ near −3.5 and a small ε₂.", "From 2.68 eV to 4.11 eV, ε₁ is negative for one polarisation and positive for another. But to count as hyperbolic it has to be larger in size than ε₂ in both, and no such range is 0.05 eV wide. Within that stretch it comes nearest at 3.52 eV, where ε is −2.9 + 12i at 47° from a and 4.4 + 13i along b.", "The remaining notes are on the crystal's structure and ground state.", "The ground state's bands, in r²SCAN+rVV10, touch or overlap only slightly, and that functional can close a real gap.", "Spin–orbit coupling takes the ground state's density of states at the Fermi level from 0.04 to 0.19 per eV per atom."]}, "run_times": {"this_property": ["r²SCAN+rVV10 single point with independent-particle optics (8 atoms, 240 k-points, 85 empty bands, k·p interpolation between the k-points): 25 min on 16 vCPUs (Intel Xeon)."]}}